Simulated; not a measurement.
{"film": "amorphous In–Ga–Zn oxide (In:Ga:Zn = 2:1:2)", "defect": "one added H", "series": "Added H atoms in amorphous In–Ga–Zn oxide (In:Ga:Zn = 2:1:2), from site to site", "method": "Plane-wave PAW DFT in our DFT code, at the one k-point (¼, ¼, ¼) and at the film's own fixed lattice. r²SCAN found the structures, with the middle of a smooth cutoff at 330 eV in the searches and then at 540 eV. HSE06, DD-PBE0 and HISS are single points at those structures, at 510 eV. DD-PBE0 has 1/ε∞ = 0.265 of exact exchange, by the film's calculated ε∞, and HISS is a double range-separated hybrid. An even number of electrons was relaxed without spin, and then tested for a lower magnetic state in r²SCAN, but in the hybrids only at saddles with a narrow gap. \"HSE06, relaxed\" is no single point, but has each structure converged again in HSE06. At each charge DFT relaxed starting structures about the site, and for a full shell that stayed there a learned potential proposed more. The lowest form at the site was taken, which needn't be the lowest in the cell. Where hops were searched, it then settled, step by step, into any lower minimum that it reaches with its electrons kept, either over less than 0.2 eV or, if that minimum is no hop away, by a way no higher than its lowest hop. Values are for the settled form unless they say otherwise. H was searched throughout one sphere, of radius 3.5 Å about an O, so its forms lie at different places. At +1 it's a hydroxyl. At −1 it was searched as H⁻ on metal, and separately as a hydroxyl beside two electrons that metals trap within 4.2 Å of the H, and a level takes the lower of those in each method unless it says otherwise. That second search mostly began by drawing two metals together as the O between them made way. It had no learned potential, hops or settling, so how fast its form arises is unknown, and charge 0 wasn't started from it. A formation energy has the Fermi level at the conduction edge, counts O from ½O₂ and H from ½H₂ at rest, and has Kumagai and Oba's correction for a charge's images. A level (q/q′) is the Fermi level at which those charges tie. Levels are counted from the same method's conduction edge in the perfect cell, with its atoms at rest, so a negative one is in the gap and a positive one in the band. That edge is at Γ, from a 2×2×2 mesh. Electrons that spread over more than a quarter of the atoms are the band's, and give no value. Atoms' shares and charges, lengths and harmonic wavenumbers are r²SCAN's. A free energy adds the ideal gas and three modes for each atom that comes or goes, and no other change in the film's vibrations or edges. To see whether the glass itself had relaxed, each full shell's form was undone, with any missing O put back in the best of up to 25 holes. A form one hop away wasn't, and may include such a gain. It's the end of one of the lowest few hops, and others may end lower. In, Ga and Zn count as bonded to O within 2.65, 2.35 and 2.5 Å, and to H within 2.45, 2.2 and 2.25. A bond to O is broken or made if it passes that by 0.15 Å on both sides. Coordinates are in Å from the O, the vacant site, the H or the middle of two H.", "film's_making": "The film is modelled by 7 cubic, periodic and stoichiometric cells of 161 atoms, with no surface and no hydrogen of their own. A learned potential cooled each from a melt, at 10 K/ps from 1,900 to 700 K, at no pressure. 1 more of this film's cells was dropped for beginning to crystallise. r²SCAN relaxed the cells to zero pressure, though a cube keeps a shear stress of about 1 GPa, and aged them: it put a vacancy (neutral, and +2) or a proton at each O, or a hydride beside each metal atom, relaxed, undid that and relaxed again, and kept any form that was over 0.04 eV lower with no O–O or metal–metal bond. A wider search can still find lower ones. A sputtered or ALD film isn't made so, and its structure may differ.", "known_errors": "At 34 sites r²SCAN's search was repeated with twice the effort and another seed. Of their 60 forms, 49 kept their energy within 0.05 eV. Seven came out lower, by up to 0.4 eV (about 30% of r²SCAN's gap), and four higher, by up to 0.75. Forms in five compositions were relaxed again in cells eight times as large, in r²SCAN at the lower cutoff and with no new search. Some bare vacancies then gave their electrons to the band, and fell by 0.4 to 1.5 eV (30% of r²SCAN's gap or more), so the small cell can hold forms that a film wouldn't. They were all three neutral ones whose filled level lay within 0.3 eV of the conduction edge, three of 13 from there to 0.7, and seven of nine at +1 within 0.6, but none of 13 deeper forms. With electrons kept at the defect, 39 levels moved by 0.05 eV (root mean square; 4% of that gap), and 81 formation energies by 0.06, but 20 others, in which more than five atoms move over 0.5 Å, by 0.18 (15%). At the same structures, 16 r²SCAN levels differed in VASP by 0.04 eV, and 40 formation energies by 0.07 (root mean squares; 3 and 5% of the gap). From each method's conduction edge, 29 levels lay on average 0.57 eV higher in r²SCAN than in the RPA with G₀W₀'s edge, and 0.40 higher in HSE06 (19 and 14% of G₀W₀'s gap). DD-PBE0's and HISS's differed from the RPA's by 2 and 5% of it (root mean squares), though their gaps are 17% wider. Those tests were made before the hydroxyl was searched at −1. With about twice the starts its energy stayed within 0.05 eV at 17 of 24 sites, fell at six, by up to 0.3 eV (about 25% of r²SCAN's gap), and rose at one, by 0.4. A site then also starts from the whole cell's other minima, which lowered about one in eight, by a median of 0.3 eV and up to 1.2. Others may be missed by as much. In cells eight times as large, 20 forms with two electrons trapped beside one H were relaxed again too. Five of the nine whose filled level lay over r²SCAN's conduction edge or within 0.3 eV of it gave them to the band, but none of 11 deeper ones. With their electrons kept, their levels moved by 0.05 eV (root mean square; 3% of r²SCAN's gap). With the hydroxyl, 13 r²SCAN levels differed in VASP by 0.02 eV (2% of the gap), and 11 lay on average 0.57 eV over the RPA's, HSE06's 0.36 over, DD-PBE0's 0.04 under and HISS's 0.06 over (19, 12, 1 and 2% of G₀W₀'s gap). The correction for images puts its whole charge at the H, which by a model of two point charges lowers its level by about 0.02 eV.", "lab_check": "We found no measured thermodynamic level or formation energy of this defect in an amorphous film, so those and their trends with composition are unchecked. r²SCAN and HSE06 make H a shallow donor in crystalline ZnO, In₂O₃ and β-Ga₂O₃, as H or muonium is observed to be, while DD-PBE0 and HISS put its (+1/−1) level 0.3 eV under β-Ga₂O₃'s conduction edge. In dense amorphous InGaZnO₄ each method makes the lowest H⁺ stabler than the lowest H⁻ up to the conduction edge, in all eight cells, and in HSE06 no neutral atom was stable at any of 58 sites, as measured carriers and muons imply. A hydroxyl beside two trapped electrons, which was searched after that check, is stabler than the cell's lowest H⁺ at the edge in one of them in DD-PBE0 and HISS, and in none in r²SCAN or HSE06. With no bar set, H⁻'s filled level there (at the 50 or so sites where it stood out from the valence band) was on average 27% shallower in HSE06 than a measured state that grows with H but may be OH's, and 3 to 6% deeper in HISS and DD-PBE0. Five of hydrogen's harmonic wavenumbers in crystalline ZnO and In₂O₃ were 5.3% from measured ones in r²SCAN (root mean square, with the stretches' anharmonicity taken out), which just misses our bar of 5%. HSE06's gap of amorphous InGaZnO₄ is 21% under measured ones, and DD-PBE0's and HISS's are 8 to 9% over.", "cell": {"atoms": "In28 Ga14 Zn28 O91", "side_Å": 12.82, "film's_density_g/cm³": 6.03}, "site": "cell 6, site 78, an O that was chosen at random, apart from its cell's others", "cell's_gap_eV": {"r²SCAN": 1.3, "HSE06": 2.38, "DD-PBE0": 3.22, "HISS": 3.32, "HSE06, relaxed": 2.44}, "calculated_static_permittivity_in_the_correction": 13.2, "charges": [{"charge": "+1", "starting_structures": "55, of which 7 went to another place or bonding", "hydrogen_is": "a hydroxyl", "hydrogen": [{"nearest_O_Å": 0.97, "next_O_Å": 2.46, "between_those_O_Å": 3.28, "nearest_O's_metals": "Zn at 2.07 Å (4 O), In at 2.27 Å (6 O), In at 2.37 Å (6 O)", "Bader_charge_e": 0.57}], "from_the_chosen_site_Å": 3.24, "film's_change": {"furthest_move": "In by 1.26 Å", "move_over_0.5_Å": "1 In and 1 O", "bonds_broken": "1 In–O", "bonds_made": "3 In–O"}, "atoms_within_3.5_Å_xyz": "H 0.00 0.00 0.00; O 0.72 0.57 -0.31; Zn 0.07 0.70 -2.27; O -1.35 -1.97 -0.59; O 0.37 -1.42 2.11; O -1.82 0.58 -1.78; In -1.63 -1.53 1.45; In 2.40 -0.89 -0.75; In 0.42 2.59 0.88; Zn 1.64 0.13 2.36; O -2.59 0.30 1.28; O 0.37 1.53 2.62; Zn -2.65 1.59 -0.21; O 1.47 -2.84 -0.71; O 1.82 -0.32 -2.76; O 3.05 -0.48 1.26; O -1.61 3.05 0.48", "H's_wavenumbers_cm⁻¹": [3684, 804, 684], "formation_energy_eV": {"r²SCAN": -1.09, "HSE06": -0.81, "DD-PBE0": -0.45, "HISS": -0.39, "HSE06, relaxed": -0.78}, "of_which_the_images'_correction_in_r²SCAN_eV": 0.05, "to_add_for_a_free_energy_eV": {"for its H, against 0.05 bar of H₂": {"100 °C": 0.44}}}, {"charge": "0", "searched_without": "any start from the hydroxyl beside trapped electrons, which with one electron may be a form too, and the lowest", "starting_structures": "2, of which 1 gave electrons to the conduction band", "hydrogen_is": "H on metal", "hydrogen": [{"nearest_O_Å": 2.657, "its_metals": "Zn at 1.66 Å (4 O)", "Bader_charge_e": -0.08}], "from_the_chosen_site_Å": 2.61, "film's_change": {"furthest_move": "O by 0.54 Å", "move_over_0.5_Å": "1 O", "bonds_made": "1 In–O"}, "formation_energy_eV": {"r²SCAN": 1.76, "HSE06": 2.12, "DD-PBE0": 2.14, "HISS": 2.26}}, {"charge": "−1", "searched_as": "H⁻ on metal", "starting_structures": "45, of which 2 went to another place or bonding and 4 gave electrons to the conduction band", "hydrogen_is": "H on metal", "hydrogen": [{"nearest_O_Å": 2.739, "its_metals": "Zn at 1.57 Å (4 O)", "Bader_charge_e": -0.38}], "from_the_chosen_site_Å": 2.97, "film's_change": {"furthest_move": "O by 0.54 Å", "move_over_0.5_Å": "1 O", "bonds_made": "2 In–O"}, "atoms_within_3.5_Å_xyz": "H 0.00 0.00 0.00; Zn 1.15 0.86 0.65; O 1.62 1.81 -1.27; O -0.24 -2.69 0.63; O 2.38 -0.65 1.34; Ga 1.35 -2.22 1.33; In 1.36 0.34 -2.64; O -2.49 0.58 -1.62; Zn 0.04 -2.77 -1.26; O 0.87 -1.59 -2.53; O -0.18 1.85 2.52; In -2.88 -1.41 -1.35", "H's_wavenumbers_cm⁻¹": [1680, 570, 451], "highest_filled_Kohn–Sham_level_with_over_8%_on_H,_where_near_or_over_the_valence_edge_eV": {"r²SCAN": -0.77, "HSE06": -1.63, "DD-PBE0": -2.44, "HISS": -2.33, "HSE06, relaxed": -1.75}, "formation_energy_eV": {"r²SCAN": 1.08, "HSE06": 1.02, "DD-PBE0": 0.66, "HISS": 0.71, "HSE06, relaxed": 0.98}, "of_which_the_images'_correction_in_r²SCAN_eV": 0.11, "to_add_for_a_free_energy_eV": {"for its H, against 0.05 bar of H₂": {"100 °C": 0.28, "250 °C": 0.39}}}, {"charge": "−1", "searched_as": "a hydroxyl beside two trapped electrons", "starting_structures": "95, of which 44 gave electrons to the conduction band, 4 went to another place or bonding and 2 trapped their charge elsewhere in the film", "hydrogen_is": "a hydroxyl", "hydrogen": [{"nearest_O_Å": 0.992, "next_O_Å": 1.73, "between_those_O_Å": 2.7, "nearest_O's_metals": "Zn at 1.92 Å (4 O), In at 2.46 Å (4 O), In at 2.59 Å (6 O)", "Bader_charge_e": 0.62}], "trapped_electrons": {"of_the_highest_filled_level": "In with 4 O has 22% (and gains 0.60 e), In with 4 O has 15% (and gains 0.43 e)", "closest_of_those_metals": "In–In at 2.87 Å, against 3.66 in the perfect film"}, "from_the_chosen_site_Å": 3.31, "film's_change": {"furthest_move": "O by 1.46 Å", "move_over_0.5_Å": "1 O", "bonds_broken": "1 In–O"}, "atoms_within_3.5_Å_xyz": "H 0.00 0.00 0.00; O 0.92 0.33 0.17; O -1.45 -0.59 -0.75; Zn 1.74 -0.17 1.83; In -0.82 -0.39 -2.70; O 1.09 0.73 -2.55; In 2.52 -0.57 -1.46; In 1.28 2.50 -1.20; O -2.51 1.53 1.05; Zn -3.02 0.73 -0.69; O -0.84 2.75 -1.37; In -2.11 -2.55 -0.61; O 1.66 -2.44 -1.70; O 0.67 0.75 3.30; In -1.26 3.15 0.64", "H's_wavenumbers_cm⁻¹": [3192, 1073, 882], "trapped_electrons'_Kohn–Sham_level_eV": {"r²SCAN": -0.35, "HSE06": -0.95, "DD-PBE0": -1.71, "HISS": -1.44, "HSE06, relaxed": -1.02}, "formation_energy_eV": {"r²SCAN": 0.05, "HSE06": -0.24, "DD-PBE0": -0.59, "HISS": -0.48, "HSE06, relaxed": -0.26}, "of_which_the_images'_correction_in_r²SCAN_eV": 0.09, "to_add_for_a_free_energy_eV": {"for its H, against 0.05 bar of H₂": {"100 °C": 0.44}}, "relaxed_at_+1,_in_r²SCAN_at_the_lower_cutoff": {"over_the_form_given_at_+1_eV": 0.93, "film's_furthest_atom_from_its_first_place_Å": 1.08}}], "level_(+1/−1)_from_the_conduction_edge_eV": {"r²SCAN": 0.57, "HSE06": 0.29, "DD-PBE0": -0.07, "HISS": -0.04, "HSE06, relaxed": 0.26}, "that_level_with_each_form_at_−1_eV": {"searched as H⁻ on metal": {"r²SCAN": 1.08, "HSE06": 0.91, "DD-PBE0": 0.55, "HISS": 0.55, "HSE06, relaxed": 0.88}, "searched as a hydroxyl beside two trapped electrons": {"r²SCAN": 0.57, "HSE06": 0.29, "DD-PBE0": -0.07, "HISS": -0.04, "HSE06, relaxed": 0.26}}, "stable_charge_at_the_conduction_edge,_before_any_hop": {"r²SCAN": "+1", "HSE06": "+1", "DD-PBE0": "−1", "HISS": "−1", "HSE06, relaxed": "+1"}, "those_methods_agree_on_it": false, "notes": ["At charge 0, in relaxed HSE06, the electrons lie in the conduction band, so there is no value.", "At charge 0, the program warns of gap_may_close in relaxed HSE06.", "At charge 0, relaxing in HSE06 led to another structure, with a move of 2.1 Å, so that has no value."], "note_on_the_runs": "A run of rough relaxations has up to four, with the time of all and the steps of the longest.", "run_times": ["rough r²SCAN relaxations of a search, in our DFT code, 31 runs (161 to 162 atoms): 39 to 456 s each on 8 vCPUs (AMD EPYC).", "relaxations with a learned potential, and not DFT, 2 runs (162 atoms): 7 to 8 s each on one shared H100.", "r²SCAN relaxation and single point, in our DFT code, 6 runs (161 to 162 atoms): 197 to 336 s each on 8 vCPUs (AMD EPYC, Intel Xeon).", "single points in HSE06, DD-PBE0, HISS, with the search for lower states, in our DFT code, 4 runs (161 to 162 atoms): 40 to 100 s each on one H200.", "HSE06 relaxation and single point, in our DFT code, 4 runs (161 to 162 atoms): 20 to 66 s each on one H200.", "r²SCAN force constants by finite differences, in our DFT code, 3 runs (162 atoms): 263 to 487 s each on 8 vCPUs (AMD EPYC).", "the molecule H₂ in each method, in our DFT code (2 atoms): 104 s on one H200.", "rough r²SCAN relaxations of a search, in our DFT code, 26 runs (161 to 162 atoms): 107 to 2,546 s each on 4 vCPUs (AMD EPYC, Intel Xeon).", "single points in HSE06, DD-PBE0, HISS, with the search for lower states, in our DFT code (162 atoms): 1,372 s on 16 vCPUs (Intel Xeon).", "HSE06 relaxation and single point, in our DFT code (162 atoms): 434 s on 16 vCPUs (AMD EPYC).", "r²SCAN relaxation and single point, in our DFT code (161 atoms): 12 s on one H200.", "single points in r²SCAN, HSE06, DD-PBE0, HISS, with the search for lower states, in our DFT code (161 atoms): 153 s on one H200.", "single points in HSE06, with the search for lower states, in our DFT code (161 atoms): 38 s on one H200."]}